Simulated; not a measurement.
{"material": "amorphous SiO₂/largely crystalline HfO₂ with an oxide layer of 75% Sc and 25% Ag", "family": "dipole layers between amorphous silica and largely crystalline hafnia", "design": {"dopant": "Sc", "codopant": "Ag", "share": 25}, "added_cations_1e14_per_cm2": {"Ag": 1.81, "Sc": 5.44}, "method": "Learned potentials made this structure. NEP89 quenched the two films, and PET-MAD relaxed them, and then, with every mass set to 25 u, melted the middle of the stack at 5000 K, held it at 3200 K for 4.5 ps, cooled it to 1400 K in 9 ps and then to 100 K, and relaxed it. r²SCAN at 500 eV (PAW, Γ point, dipole correction) then relaxed it for up to 12 steps, towards 0.12 eV/Å. Atoms tagged 0 stayed where the potentials put them, and those tagged 2 moved as one body. The undoped stacks' and crystalline oxides' values were calculated beforehand in the DFT code, with the same PAW files. A threshold shift is the vacuum step of a blank, which is the same stack with a layer of HfO₂, less this stack's.", "check_against_measurements": "This method missed its check: for six elements, differences between mean shifts were 0.32 V off, where 0.25 was allowed and predicting no change gives 0.44. That supports a large change's direction, and not its size. The other quantities are unchecked. No measured shift was compared for Ag. Measured with Sc alone, in other stacks: −0.05 V for a whole film of its oxide, with fixed charge taken out (Adachi et al., ECS Transactions 11(4), 157, 2007).", "limits": "There is no silicon channel, gate metal or fixed charge, and the layer was put at the interface by hand. The potentials have no explicit long-range electrostatics. PET-MAD's energies favour large dipoles more than r²SCAN's do, so it probably exaggerates differences between layers. The slab's free faces can set its gap. The melt's height is fixed by an assumed volume for each oxide, which the added thickness mostly repeats.", "note": "This is one small glass. Its step scatters from glass to glass by 0.6 to 1.2 V, depending on the layer, so only the mean of many is a prediction. A state's shares are as the DFT code divides it among the atoms, and another division would give other shares.", "zero_of_the_shifts": "The blank only adds HfO₂ to HfO₂, which should shift nothing, yet its vacuum step lies 0.26 ± 0.05 V from that of the stack with no layer, for an unknown cause. So the zero of these shifts is unsure by about that much, and those from the blank were mostly more negative than the measured ones.", "threshold_shift_of_all_cells_V": {"mean": -0.388, "standard_error": 0.074, "cells": 125, "mean_from_the_stack_with_no_layer": -0.122}, "r2SCAN": {"vacuum_step_hafnia_less_silica_eV": -0.209, "slab_gap_eV": 3.332, "highest_filled_state_shares": {"Si": 0.0, "O": 0.47, "Hf": 0.03, "Sc": 0.01, "Ag": 0.49}, "lowest_empty_state_shares": {"Si": 0.12, "O": 0.5, "Hf": 0.0, "Sc": 0.0, "Ag": 0.38}, "threshold_shift_V": -1.031, "largest_force_left_eV_per_angstrom": 0.051, "dopants": {"Ag": {"effective_coordination_number": 4.24, "oxygen_bond_angstrom": 2.418, "share_of_its_oxygens_on_Si": 0.67, "share_of_its_oxygens_on_Hf": 0.33}, "Sc": {"effective_coordination_number": 4.99, "oxygen_bond_angstrom": 2.072, "share_of_its_oxygens_on_Si": 0.15, "share_of_its_oxygens_on_Hf": 0.92}}, "Si_O_Si_bridges": 44, "oxygens_on_one_Si": 9, "O_O_bonds": 0}, "structure_from_the_learned_potentials": {"cell_angstrom": [10.5, 10.5, 29.0], "elements": "Si Si O O O O Si Si O Si Si Si O O Si O O O O O Si Si Si O Si Si O O Si Si O Si O O O O O Si Si O O O O O O O O O O O Si O Si O O O Si O O O Si O O O O O O O O Si Si O O O O O Hf Hf Hf O O O Hf O O O O O Hf O Hf O Hf O O O O Hf O O Hf O Hf Hf Hf O O Hf Hf O Hf O O O O O Hf O O O O O Hf Hf Hf O Hf O Hf O O O O O O Hf O O O O O Hf O Hf O O Sc O O Sc Ag Ag O Sc O O O O Sc O Sc Sc", "tags": "111011101000100000101010100111110001000011100110010010100101111001100101112111111212122221212121122212221112112222121112212121122211112222221121111111111111111111", "positions_angstrom": [[1.355, 9.778, 12.421], [8.052, 1.117, 9.335], [2.037, 5.767, 9.749], [2.651, 1.291, 7.374], [6.045, 8.677, 11.92], [8.347, 1.439, 13.007], [4.701, 7.772, 11.981], [8.625, 1.405, 6.265], [8.54, 9.536, 12.175], [2.862, 2.906, 7.305], [1.826, 6.92, 8.657], [10.411, 3.842, 6.215], [5.023, 6.235, 12.291], [6.499, 3.457, 7.538], [7.624, 4.631, 7.582], [4.256, 3.054, 6.383], [7.015, 5.874, 6.758], [8.949, 10.359, 5.842], [6.575, 4.414, 11.405], [7.37, 8.236, 5.716], [9.158, 0.496, 12.006], [3.783, 0.12, 7.412], [2.633, 4.287, 10.133], [3.461, 9.398, 6.38], [7.673, 8.183, 12.051], [7.291, 8.768, 8.923], [8.755, 1.414, 7.908], [9.227, 3.966, 11.162], [0.207, 4.069, 11.86], [7.753, 3.915, 10.462], [10.467, 4.536, 15.356], [5.134, 4.62, 12.142], [2.096, 7.242, 5.511], [6.136, 8.044, 8.033], [7.091, 1.838, 5.778], [6.642, 4.37, 18.034], [9.135, 4.276, 7.128], [0.604, 6.722, 5.999], [6.324, 7.329, 6.569], [3.176, 3.6, 8.763], [1.658, 2.329, 15.412], [0.224, 0.415, 12.39], [7.332, 2.448, 9.911], [7.843, 4.937, 9.146], [9.776, 2.42, 5.633], [7.656, 7.962, 10.273], [1.61, 8.375, 9.346], [1.421, 3.504, 6.798], [3.222, 7.095, 7.834], [0.538, 5.61, 12.276], [3.409, 7.758, 6.356], [8.639, 8.682, 7.963], [10.409, 7.008, 12.818], [4.869, 7.239, 5.847], [3.873, 7.979, 10.61], [10.0, 7.893, 5.734], [8.78, 8.806, 6.315], [2.402, 10.07, 11.21], [7.026, 10.352, 9.17], [8.928, 7.013, 12.118], [0.32, 3.108, 14.797], [5.126, 3.824, 13.521], [1.329, 3.572, 10.786], [5.224, 0.85, 7.187], [3.758, 9.966, 8.873], [0.839, 8.235, 12.241], [3.878, 4.253, 11.148], [0.204, 5.249, 5.378], [0.657, 6.54, 7.616], [2.927, 9.142, 9.996], [5.748, 2.313, 6.666], [9.197, 0.824, 10.418], [1.883, 9.444, 16.311], [6.259, 2.449, 19.943], [7.948, 2.516, 23.617], [9.768, 1.961, 15.273], [0.773, 0.415, 15.549], [5.227, 4.342, 19.467], [4.943, 7.646, 19.497], [3.681, 9.201, 19.404], [10.396, 7.21, 14.427], [2.698, 6.021, 23.61], [10.298, 7.583, 19.469], [10.39, 2.519, 23.559], [6.43, 6.085, 20.018], [7.95, 6.015, 23.612], [2.692, 9.52, 23.614], [10.344, 7.772, 21.603], [9.095, 7.768, 23.189], [3.21, 0.751, 18.068], [6.508, 9.516, 22.089], [1.134, 2.463, 19.916], [9.096, 0.765, 23.191], [1.05, 6.02, 20.078], [7.621, 4.263, 21.8], [5.99, 0.764, 17.928], [0.884, 7.667, 17.848], [3.842, 0.768, 23.19], [5.094, 0.766, 21.605], [7.623, 0.764, 21.803], [0.342, 6.089, 16.502], [5.095, 7.766, 21.602], [3.842, 7.769, 23.186], [3.844, 4.268, 23.191], [2.54, 2.595, 17.575], [6.188, 9.56, 19.928], [5.948, 0.726, 14.342], [1.259, 6.021, 22.083], [7.166, 9.536, 18.076], [9.487, 5.724, 18.678], [6.508, 6.015, 22.088], [7.622, 7.768, 21.801], [5.094, 4.267, 21.606], [10.346, 0.768, 21.604], [7.291, 9.584, 15.964], [10.391, 6.02, 23.556], [2.811, 8.262, 14.993], [4.034, 3.12, 16.403], [4.024, 5.932, 19.024], [2.372, 7.772, 21.795], [2.373, 0.771, 21.798], [0.676, 9.583, 19.819], [6.507, 2.514, 22.09], [0.165, 4.266, 19.446], [1.256, 9.521, 22.084], [8.56, 0.484, 18.374], [4.733, 0.81, 19.422], [10.386, 9.521, 23.559], [1.259, 2.52, 22.086], [2.697, 2.52, 23.615], [0.367, 3.162, 13.173], [7.314, 7.96, 13.756], [6.131, 7.718, 17.888], [9.196, 2.851, 19.09], [5.133, 9.516, 23.557], [9.095, 4.265, 23.187], [5.139, 2.516, 23.563], [5.141, 6.02, 23.562], [7.944, 9.517, 23.622], [2.373, 4.27, 21.8], [4.489, 8.653, 15.799], [10.207, 1.028, 19.362], [10.345, 4.266, 21.601], [7.981, 0.913, 14.929], [2.173, 6.52, 15.679], [0.758, 0.922, 17.618], [5.375, 2.587, 15.048], [9.607, 9.98, 15.075], [8.825, 6.712, 16.467], [2.072, 9.556, 18.278], [3.702, 5.377, 16.843], [9.53, 6.66, 9.687], [8.514, 8.19, 18.861], [7.606, 6.254, 18.125], [3.962, 8.377, 13.279], [3.84, 2.879, 19.159], [7.183, 2.392, 16.017], [1.256, 4.303, 17.738], [5.737, 9.228, 14.423], [1.915, 9.964, 13.936], [7.398, 2.388, 18.135], [8.681, 8.158, 15.164]]}, "structure_after_r2SCAN": {"cell_angstrom": [10.5, 10.5, 29.0], "elements": "Si Si O O O O Si Si O Si Si Si O O Si O O O O O Si Si Si O Si Si O O Si Si O Si O O O O O Si Si O O O O O O O O O O O Si O Si O O O Si O O O Si O O O O O O O O Si Si O O O O O Hf Hf Hf O O O Hf O O O O O Hf O Hf O Hf O O O O Hf O O Hf O Hf Hf Hf O O Hf Hf O Hf O O O O O Hf O O O O O Hf Hf Hf O Hf O Hf O O O O O O Hf O O O O O Hf O Hf O O Sc O O Sc Ag Ag O Sc O O O O Sc O Sc Sc", "tags": "111011101000100000101010100111110001000011100110010010100101111001100101112111111212122221212121122212221112112222121112212121122211112222221121111111111111111111", "positions_angstrom": [[1.322, 9.807, 12.367], [8.051, 1.112, 9.33], [2.035, 5.769, 9.738], [2.651, 1.291, 7.374], [6.003, 8.707, 11.888], [8.298, 1.478, 12.939], [4.676, 7.78, 11.951], [8.625, 1.405, 6.265], [8.493, 9.549, 12.184], [2.862, 2.906, 7.305], [1.826, 6.92, 8.657], [10.411, 3.842, 6.215], [5.045, 6.251, 12.224], [6.499, 3.457, 7.538], [7.624, 4.631, 7.582], [4.256, 3.054, 6.383], [7.015, 5.874, 6.758], [8.949, 10.359, 5.842], [6.542, 4.385, 11.384], [7.37, 8.236, 5.716], [9.12, 0.502, 11.984], [3.783, 0.12, 7.412], [2.616, 4.288, 10.125], [3.461, 9.398, 6.38], [7.628, 8.192, 12.043], [7.291, 8.768, 8.923], [8.755, 1.414, 7.908], [9.204, 3.991, 11.138], [0.185, 4.098, 11.823], [7.733, 3.911, 10.455], [10.382, 4.603, 15.268], [5.111, 4.635, 12.122], [2.096, 7.242, 5.511], [6.136, 8.044, 8.033], [7.091, 1.838, 5.778], [6.615, 4.445, 17.926], [9.135, 4.276, 7.128], [0.604, 6.722, 5.999], [6.324, 7.329, 6.569], [3.176, 3.6, 8.763], [1.602, 2.402, 15.347], [0.183, 0.436, 12.378], [7.335, 2.444, 9.893], [7.843, 4.937, 9.146], [9.776, 2.42, 5.633], [7.62, 7.961, 10.27], [1.592, 8.388, 9.308], [1.421, 3.504, 6.798], [3.222, 7.095, 7.834], [0.521, 5.643, 12.219], [3.409, 7.758, 6.356], [8.639, 8.682, 7.963], [10.395, 7.049, 12.753], [4.869, 7.239, 5.847], [3.826, 7.984, 10.593], [10.0, 7.893, 5.734], [8.78, 8.806, 6.315], [2.364, 10.119, 11.156], [7.026, 10.352, 9.17], [8.905, 7.036, 12.079], [0.257, 3.167, 14.748], [5.075, 3.863, 13.509], [1.297, 3.579, 10.748], [5.224, 0.85, 7.187], [3.758, 9.966, 8.873], [0.806, 8.272, 12.136], [3.844, 4.267, 11.15], [0.204, 5.249, 5.378], [0.657, 6.54, 7.616], [2.897, 9.154, 9.978], [5.748, 2.313, 6.666], [9.202, 0.794, 10.391], [1.846, 9.515, 16.235], [6.25, 2.536, 19.835], [7.938, 2.607, 23.51], [9.708, 2.02, 15.221], [0.748, 0.481, 15.469], [5.206, 4.423, 19.365], [4.927, 7.715, 19.393], [3.671, 9.271, 19.31], [10.398, 7.291, 14.347], [2.688, 6.112, 23.503], [10.275, 7.668, 19.374], [10.38, 2.61, 23.452], [6.413, 6.168, 19.91], [7.94, 6.106, 23.505], [2.682, 9.611, 23.507], [10.334, 7.863, 21.496], [9.085, 7.859, 23.082], [3.192, 0.824, 17.999], [6.498, 9.607, 21.982], [1.128, 2.553, 19.776], [9.086, 0.856, 23.084], [1.031, 6.103, 19.972], [7.611, 4.354, 21.693], [5.962, 0.838, 17.824], [0.857, 7.735, 17.755], [3.832, 0.858, 23.083], [5.084, 0.857, 21.498], [7.613, 0.855, 21.696], [0.336, 6.105, 16.465], [5.085, 7.856, 21.496], [3.832, 7.86, 23.08], [3.834, 4.359, 23.084], [2.484, 2.654, 17.566], [6.182, 9.648, 19.824], [5.9, 0.753, 14.294], [1.248, 6.112, 21.976], [7.151, 9.614, 17.989], [9.444, 5.809, 18.616], [6.498, 6.106, 21.981], [7.612, 7.858, 21.694], [5.084, 4.358, 21.499], [10.336, 0.858, 21.497], [7.262, 9.619, 15.87], [10.381, 6.111, 23.45], [2.758, 8.298, 14.949], [3.98, 3.146, 16.373], [4.01, 6.009, 18.911], [2.362, 7.862, 21.688], [2.363, 0.862, 21.691], [0.655, 9.665, 19.724], [6.497, 2.604, 21.983], [0.124, 4.357, 19.361], [1.246, 9.612, 21.977], [8.548, 0.572, 18.242], [4.728, 0.885, 19.328], [10.376, 9.612, 23.452], [1.249, 2.61, 21.979], [2.687, 2.611, 23.508], [0.32, 3.185, 13.125], [7.261, 7.933, 13.72], [6.114, 7.8, 17.785], [9.168, 2.926, 19.014], [5.123, 9.607, 23.45], [9.085, 4.356, 23.08], [5.129, 2.607, 23.456], [5.131, 6.111, 23.456], [7.934, 9.608, 23.515], [2.363, 4.36, 21.693], [4.433, 8.691, 15.761], [10.178, 1.112, 19.263], [10.335, 4.356, 21.494], [7.938, 0.96, 14.868], [2.134, 6.541, 15.591], [0.737, 0.996, 17.535], [5.312, 2.599, 15.022], [9.58, 10.04, 15.026], [8.813, 6.756, 16.385], [2.055, 9.633, 18.198], [3.724, 5.416, 16.704], [9.513, 6.643, 9.735], [8.499, 8.276, 18.749], [7.575, 6.332, 18.016], [3.91, 8.351, 13.242], [3.815, 2.957, 19.101], [7.134, 2.442, 15.932], [1.202, 4.406, 17.634], [5.7, 9.25, 14.4], [1.901, 9.99, 13.868], [7.382, 2.469, 18.045], [8.672, 8.2, 15.096]]}, "run_times": ["melt and quench of 2 cells with the learned potential PET-MAD, 64 runs (162 atoms): 1,986 to 4,595 s each on 4 vCPUs (AMD EPYC, Intel Xeon).", "r²SCAN relaxation, 125 runs (162 atoms): 136 to 668 s each on 16 vCPUs (AMD EPYC, Intel Xeon).", "HSE06 single point, 4 runs (162 atoms): 524 to 683 s each on 16 vCPUs (AMD EPYC)."]}